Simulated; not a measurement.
{"formula": "HgInAlTe4", "space_group": "I-4", "property": "refractive index and optical absorption", "method": {"name": "r²SCAN+rVV10 by independent particles, moved to HSE06's gap, without excitons, local fields, phonons or spin–orbit coupling", "program": "dft", "known_error": "In our tests on 54 crystals with direct gaps over 1.2 eV, it missed the refractive index measured below the gap by 3% on average, while Abbe numbers were about a quarter too high, and absorption near the edge was often only half the measured."}, "notes": ["The onsets share the error of HSE06's gap. In our tests on 150 semiconductors to which it gave 1 to 4 eV, HSE06 missed the measured gap by 0.3 eV on average, and was up to about 1 eV too narrow in ionic ones.", "The remaining notes are on the crystal's structure and ground state.", "The gap in r²SCAN+rVV10 is typically 20 to 30% too narrow, by our tests.", "With spin–orbit coupling a gap in r²SCAN+rVV10 is usually too narrow, so it needn't be nearer the real one than the gap without."], "caution": "Some of these results are doubtful; see the notes after them.", "values": {"refractive_index_at_long_wavelengths": 2.98, "electronic_permittivity": 8.86, "refractive_index_at_589_nm": 3.59, "refractive_index_at_589_nm_by_polarisation": {"across c": 3.64, "along c": 3.49}, "birefringence_at_long_wavelengths": 0.09, "birefringence_at_589_nm": 0.15, "abbe_number": null, "onset_of_direct_absorption_at_1_per_μm_eV": 1.83, "onset_above_band_gap_eV": 0.05, "onset_of_direct_absorption_at_10_per_μm_eV": 2.48, "direct_absorption_at_589_nm_per_μm": 2.8, "efficiency_of_an_ideal_solar_cell_0.5_μm_thick_by_direct_absorption_percent": 25.0}, "structure": {"cell": {"a": 6.186, "c": 12.236}, "sites": [["Hg", "2a", 0, 0, 0], ["In", "2c", 0, 0.5, 0.25], ["Al", "2b", 0, 0, 0.5], ["Te", "8g", 0.2089, 0.2609, 0.6329]], "relaxed_in": "r²SCAN+rVV10", "starting_structure": "a calculated one, made by putting other elements into a structure from the Materials Project or the Crystallography Open Database and relaxing it with the learned potential PET-OMat"}, "ground_state": {"method": "r²SCAN+rVV10", "program": "dft", "energy_above_hull_meV_per_atom": 0, "magnetic_order": "none"}, "notes_on_the_results": {"notes": ["Every transition is moved up by 0.37 eV, which makes the least direct gap 1.79 eV, as in HSE06. That is also its band gap.", "The transition across r²SCAN+rVV10's least direct gap, at Γ, is allowed: its Kane energy 2|p|²/m is 6.02 eV, as a mean over polarisations (9.0 across c and 0.00 along c). That is summed over the 2 transitions within about 0.03 eV of the lowest. Another strong transition lies only 0.03 eV higher, and isn't counted.", "The polarisations' onsets lie close together: their spread, from where one reaches 1 per μm to where all do, is 0.04 eV.", "Up to 9 eV, the mean ε₂, smoothed by 0.1 eV, has peaks of 13 at 2.8 eV, 12 at 3.9 eV and 12 at 5.1 eV.", "Light of 589 nm lies above the direct gap, so the index there is the real part of a complex one, which we haven't tested and which can change fast with the wavelength. The mean index rises by 0.7736 from 656 to 486 nm, for an Abbe number of 3.4, which doesn't count, since the crystal absorbs at or near those wavelengths.", "Sunlight (AM1.5G) offers 20.0 mA/cm² above the band gap of 1.79 eV, of which a film 500 nm thick on a mirror, with no reflection at its front, absorbs 18.3. With only the radiative loss of a perfect absorber with that gap, a film's efficiency would be 25.0%.", "Spin–orbit coupling, which is left out, narrows the least direct gap by 0.30 eV, and may move the onsets by as much. The absorption at 589 nm could then be much stronger. A solar cell's efficiency could be far from this one."]}, "run_times": {"this_property": ["HSE06 single point with band energies (7 atoms, 75 k-points, bands at 5 k-points): 26 s on 16 vCPUs (AMD EPYC).", "r²SCAN+rVV10 single point with independent-particle optics (7 atoms, 75 k-points, 91 bands, k·p interpolation between the k-points): 48 s on 4 vCPUs (Intel Xeon).", "r²SCAN+rVV10 single point with independent-particle optics (7 atoms, 75 k-points, 1 k-point for the optics, 13 empty bands): 49 s on 4 vCPUs (Intel Xeon).", "Together these used 13 vCPU-minutes."]}}